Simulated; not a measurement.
{"step": "Co(CH2CCH2)* → Co* + CH2CCH2*", "face": "Co(0001)", "about": "Part of a network of reactions for the thermal atomic layer deposition of Co on itself. The slab was cut from the crystal at rev-vdW-DF2's lattice (a = 2.478, c = 4.003 Å), and is 6.0 Å thick, with its lowest 50% of atoms held. It's a magnet in rev-vdW-DF2, with up to 1.7 μB on an atom, and the learned potentials that proposed its structures take no spin. In rev-vdW-DF2's tests of this slab with Cl, CO and an adatom, a finer k-mesh than the energies' moved an energy of adsorption by up to 0.02 eV (1.2%), a wider cell (where the site was the same) by 0.01 eV (0.7%), and more held layers by 0.02 eV (0.9%), where the percentages are of those energies' mean size. r²SCAN+rVV10 makes the clean slab a stronger magnet than rev-vdW-DF2 does (1.80 μB an atom against 1.67), and can stand apart on it: counted from CH₄ and H₂, it puts a C atom 0.67 eV higher, against at most 0.13 on the pure metals without spin.", "method": "Plane-wave PAW DFT in our DFT code. rev-vdW-DF2 made the structures and vibrations, from starts that learned potentials proposed, and r²SCAN+rVV10, optB88-vdW and RPBE are single points on those structures. optB88-vdW is close kin to rev-vdW-DF2, so their agreement shows little, and RPBE has no dispersion, so it binds large fragments too weakly. A star marks what is adsorbed. Each fragment is alone in its cell on a clean face, where a film that grows is crowded and rough. Energies are electronic, with no zero-point energy unless they say so. The slab is Co64, with its lowest 32 atoms held, in a cell of 0.85 nm² by 22.5 Å, with a dipole correction. Its k-mesh is 2×2 shifted for structures and 3×3 shifted for energies, which are extrapolated from a Gaussian smearing of 0.2 eV. Each energy had a search for lower electronic states. rev-vdW-DF2's also tested for a magnet, and the other methods have spin only where it found one. Wavenumbers are with the slab held still, so by the reduced mass the stretch of a bond to one of its atoms is too low, by up to about half where that atom is much the lighter. Reactants and products are each at their lowest found, and apart, from runs that aren't among those timed here. Atoms count as bonded within 1.22 times the sum of their covalent radii plus 0.1 Å, and hollows of different stacking aren't told apart.", "search": "The learned potential PET-MAD began 32 scans, and refined the lowest, which it also tried at 24 other places. Another learned potential climbed from 32 copies of the lowest tops. DFT tried 3 of the lowest paths, and a lower one may exist. Moves between sites and conformers are taken to be faster than the step. One calculator jumped between all these structures, which is the likely cause of any warning on its trajectory's energy.", "known_errors": ["Against 15 barriers of small molecules on Ru, Rh, Ir and NiAl, derived from measurements (three are those of functionals that match molecular beams, one of them RPBE), the mean absolute error was 0.41 eV (46% of the mean size) in rev-vdW-DF2, 0.50 (55%) in r²SCAN+rVV10, 0.35 (39%) in optB88-vdW and 0.16 (18%) in RPBE. On average rev-vdW-DF2 put the 7 from the gas 0.56 eV (77%) too low, the 5 splittings on the surface 0.29 eV (31%) too low and the 3 recombinations 0.28 eV (22%) too high. In rev-vdW-DF2, 29 differences between them of over 0.2 eV (0.87 on average) were 58% off, and 86% had the right sign. So rev-vdW-DF2 missed our pass mark (0.2 eV and 25%, with differences under 50% off and 85% right in sign). RPBE met it. Trends between faces are barely tested. No measured case had a halogen, a precursor or a large ligand, or was on Mo or a silicide.", "In all 26 whole reactions that were checked against tabulated enthalpies (of metal halides, carbonyls and RuO₄), all four methods put the way from the gaseous precursor to the film too far uphill, by a mean 1.6 to 1.9 eV a molecule (47% to 57% of the mean size). Their spread doesn't show this error, and how it's shared among the steps is unknown.", "A random 162 steps were searched again on PET-MAD alone, about three times as hard and from another seed. In rev-vdW-DF2 its top was over 0.1 eV lower (about 14% of a typical barrier) in 24, and that much higher in 11. Only 10 of the lower ones were converged saddles that lead to the products, and those were at most 0.5 eV lower.", "As a test of the program alone, VASP made r²SCAN+rVV10 single points on the same structures for 1099 steps of smaller fragments without spin. Its barriers differed from our DFT code's by a mean 0.004 eV (0.6% of their mean size), and by at most 0.03."], "outcome": "The top is a saddle that was converged on DFT's forces, with a negative curvature along its mode. DFT relaxations from its two sides gave the structures before and after it. Those could stop at 0.05 eV/Å, so either may be a shelf and no true minimum.", "top_above_the_reactants_eV": {"rev-vdW-DF2": 0.43, "r²SCAN+rVV10": 0.69, "optB88-vdW": 0.37, "RPBE": 0.34, "range": "0.35 eV, 77% of their mean size (0.32 eV without RPBE)"}, "reaction_energy_eV": {"rev-vdW-DF2": 0.24, "r²SCAN+rVV10": 0.58, "optB88-vdW": 0.18, "RPBE": 0.12, "range": "0.46 eV, 164% of their mean size (0.40 eV without RPBE)", "signs": "agree"}, "rates": {"about": "By transition-state theory, at kT/h over the highest in free energy of the top and the two sides, with no tunnelling, diffusion or count of equivalent paths. Where two fragments meet, a constant is per site, and is to be multiplied by both coverages. The adsorbate's atoms vibrate harmonically on a rigid slab, with imaginary modes and those under 50 cm⁻¹ raised to that, which understates the entropy of what is loosely bound.", "°C": [200, 300, 400], "forward": {"rev-vdW-DF2_zero_point_change_to_the_top_eV": 0.0, "rev-vdW-DF2_prefactor_over_the_top_at_300_°C_per_s": "6.0e+12", "log10_rate_constant_per_s": {"rev-vdW-DF2": [8.1, 9.0, 9.6], "r²SCAN+rVV10": [5.4, 6.7, 7.7], "optB88-vdW": [8.8, 9.5, 10.0], "RPBE": [9.2, 9.8, 10.3], "range": [3.8, 3.1, 2.6], "range_without_RPBE": [3.4, 2.8, 2.3]}}, "backward": {"rev-vdW-DF2_zero_point_change_to_the_top_eV": -0.01, "rev-vdW-DF2_prefactor_over_the_top_at_300_°C_per_s": "2.2e+12", "log10_rate_constant_per_s": {"rev-vdW-DF2": [10.3, 10.7, 10.9], "r²SCAN+rVV10": [11.3, 11.5, 11.6], "optB88-vdW": [10.4, 10.7, 11.0], "RPBE": [10.1, 10.5, 10.8], "range": [1.2, 1.0, 0.8], "range_without_RPBE": [1.0, 0.8, 0.7]}}}, "in_rev-vdW-DF2": {"apart": {"Co(CH2CCH2)*": "Co to 3 Co; C to 3 Co (×2); C to 1 Co", "Co*": "Co to 3 Co", "CH2CCH2*": "C to 1 Co; C to 3 Co; C to 2 Co"}, "along_the_path": {"before": {"eV_against_the_top_on_the_structures_mesh": -0.2, "parting_Co1–C2_Å": 2.03, "bonded": "Co to 3 Co; C to 1 Co; C to 3 Co; C to 2 Co"}, "top": {"eV_against_the_top_on_the_structures_mesh": 0.0, "parting_Co1–C2_Å": 2.8, "bonded": "Co to 4 Co; C to 1 Co; C to 3 Co; C to 2 Co"}, "after": {"eV_against_the_top_on_the_structures_mesh": -0.05, "parting_Co1–C2_Å": 3.44, "bonded": "Co to 3 Co; C to 1 Co; C to 3 Co; C to 2 Co"}}, "at_the_top": {"bonds_to_the_slab_Å": {"Co1–Co(s)": [2.19, 2.19, 2.49, 2.65], "C2–Co(s)": [2.04], "C5–Co(s)": [1.91, 2.15, 2.19], "C6–Co(s)": [2.02, 2.35]}, "own_bonds_Å": {"C2–H3": 1.1, "C2–H4": 1.1, "C2–C5": 1.45, "C5–C6": 1.46, "C6–H7": 1.1, "C6–H8": 1.13}, "bader_charge_e": -0.53, "bader_charges_e": {"Co1": 0.12, "C2": -0.2, "H3": 0.01, "H4": 0.03, "C5": -0.31, "C6": -0.23, "H7": 0.04, "H8": 0.01}, "work_function_eV": {"clean": 5.21, "with_it": 4.31}, "d_band_centre_of_the_bonded_atoms_when_clean_eV": -1.39, "moment_of_the_cell_μB": {"clean": 106.89, "with_it": 106.93}, "largest_move_of_a_slab_atom_Å": 0.26, "wavenumbers_cm-1": "47i 111 150 156 190 242 294 351 419 494 608 641 840 891 902 957 1072 1204 1383 1391 2661 2935 2948 3015", "structure_Å": "Co1 0.00 0.00 1.66; C2 2.45 1.23 2.23; H3 1.91 1.90 2.91; H4 2.61 0.22 2.64; C5 3.59 1.81 1.54; C6 4.16 3.12 1.82; H7 3.71 3.76 2.59; H8 5.28 3.13 1.95; Co(s) 1.94 1.14 0.25; Co(s) -1.68 -0.97 0.10; Co(s) -0.51 1.26 -0.06; Co(s) 0.83 -1.08 -0.06; Co(s) 4.49 1.07 0.03; Co(s) 3.23 3.31 0.04; Co(s) 5.69 3.31 0.04"}}, "doubts": ["Some of these results are doubtful; see the notes after them."], "notes_on_the_results": {"doubts": ["CH2CCH2* had the program's warning on its electronic state: unconfirmed state.", "The top had the program's warning on its electronic state: unconfirmed state."]}, "run_times": ["a search for a fragment's poses with the learned potential PET-MAD (72 atoms): 492 s on 16 vCPUs (AMD EPYC).", "a search for a step's saddles with the learned potential PET-MAD (72 atoms): 1,053 s on 16 vCPUs (AMD EPYC).", "rev-vdW-DF2 search for a saddle and its ends in our DFT code, with the learned potential PET-MAD choosing the steps, 2 runs (72 atoms): 701 to 934 s each on 16 vCPUs (AMD EPYC).", "rev-vdW-DF2 relaxation of a slab in our DFT code (64 atoms): 82 s on 16 vCPUs (Intel Xeon).", "rev-vdW-DF2 single point on a slab in our DFT code, with a search for lower electronic states, 3 runs (64 to 72 atoms): 138 to 294 s each on 16 vCPUs (Intel Xeon).", "r²SCAN+rVV10 single point on a slab in our DFT code, with a search for lower electronic states, 2 runs (64 to 72 atoms): 241 to 721 s each on 16 vCPUs (AMD EPYC, Intel Xeon).", "optB88-vdW single point on a slab in our DFT code, with a search for lower electronic states, 2 runs (64 to 72 atoms): 277 to 363 s each on 16 vCPUs (Intel Xeon).", "RPBE single point on a slab in our DFT code, with a search for lower electronic states, 2 runs (64 to 72 atoms): 124 to 301 s each on 16 vCPUs (AMD EPYC, Intel Xeon).", "searches for saddles and their ends with a learned potential, and not DFT (72 atoms): 22 s on one shared H100.", "rev-vdW-DF2 force constants of an adsorbate by finite differences in our DFT code, 2 runs (72 atoms): 714 to 880 s each on 16 vCPUs (Intel Xeon)."]}